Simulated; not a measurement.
{"formula": "BaBi4Ti4O15", "space_group": "I4/mmm", "property": "effective masses", "method": {"name": "r²SCAN without spin–orbit coupling or phonons, as the bare bands' conductivity masses, averaged over each edge's carriers at 300 K", "program": "The DFT code and BoltzTraP2 26.3.1", "known_error": "Without spin–orbit coupling, masses in compounds of Tl, Pb, Bi, Po or At can be far off, and in our tests on two lead chalcogenides were about four times the measured ones or more."}, "notes": ["A carrier's mass is the harmonic mean over directions.", "The distance to the next band is the least at one k-point, among the states within 0.1 eV of the edge.", "Spin–orbit coupling on its heavy atoms can change the masses markedly.", "Values are capped at 50 mₑ. A heavier mass is only rough, and the interpolation's noise can make it far too light.", "Coordinates of k are in the reciprocal axes of the conventional cell.", "The remaining notes are on the crystal's structure and ground state.", "With spin–orbit coupling a gap in r²SCAN is usually too narrow, so it needn't be nearer the real one than the gap without."], "caution": "Some of these results are doubtful; see the notes after them.", "values": {"electron_mass_mₑ": 1.0, "electron_masses_by_direction_mₑ": {"in the ab plane": 0.67, "along c": "over 50"}, "electron_density_of_states_mass_mₑ": 2.0, "effective_density_of_conduction_states_at_300_K_per_cm3": 7e+19, "conduction_bottom_at": "zone-boundary point k = (0, 0, 1)", "distance_to_the_next_conduction_band_eV": 0.0, "hole_mass_mₑ": 1.7, "hole_masses_by_direction_mₑ": {"in the ab plane": 1.1, "along c": "over 50"}, "hole_density_of_states_mass_mₑ": 2.4, "effective_density_of_valence_states_at_300_K_per_cm3": 9.2e+19, "valence_top_at": "zone-boundary point k = (0.5, 0.5, 0)", "distance_to_the_next_valence_band_eV": 0.0}, "structure": {"cell": {"a": 3.866, "c": 40.35}, "sites": [["Ba", "2a", 0, 0, 0], ["Bi", "4e", 0, 0, 0.1038], ["Bi", "4e", 0, 0, 0.2192], ["Ti", "4e", 0, 0, 0.3477], ["Ti", "4e", 0, 0, 0.449], ["O", "2b", 0, 0, 0.5], ["O", "4d", 0, 0.5, 0.25], ["O", "4e", 0, 0, 0.3038], ["O", "4e", 0, 0, 0.4017], ["O", "8g", 0, 0.5, 0.0515], ["O", "8g", 0, 0.5, 0.1429]], "relaxed_in": "r²SCAN", "starting_structure": "a calculated one from the Alexandria database"}, "ground_state": {"method": "r²SCAN", "program": "dft", "energy_above_hull_meV_per_atom": 54, "magnetic_order": "none"}, "notes_on_the_results": {"notes": ["Electrons, whose edge lies at the zone-boundary point k = (0, 0, 1): 0.67 mₑ in the ab plane and over 290 along c, with a harmonic mean of 1.00. Their density-of-states mass, with all bands and valleys, is 1.99 mₑ. Two bands meet at the edge, to within 5 meV.", "Holes, whose edge lies at the zone-boundary point k = (0.5, 0.5, 0): 1.11 mₑ in the ab plane and over 6000 along c, with a harmonic mean of 1.67. Their density-of-states mass, with all bands and valleys, is 2.37 mₑ. At the edge's own wavevector, the next band lies 0.01 eV lower. Among the states within 0.1 eV of the edge, that vertical distance falls to zero.", "HSE06 puts the conduction bottom at Γ, so the electrons' masses may differ from these.", "The remaining notes are on the crystal's structure and ground state.", "Without spin–orbit coupling, a wide gap in r²SCAN of an oxide of Bi is typically within about 10% of the measured edge of absorption."]}, "run_times": {"this_property": ["r²SCAN single point with band energies, 5 runs (24 atoms, 49 k-points): from 8 s (bands at 28 k-points) to 46 s (bands at 320 k-points) on 16 vCPUs (AMD EPYC), summing to 2.2 min.", "r²SCAN single point with band energies (24 atoms, 49 k-points, bands at 2 k-points): 12 s on 4 vCPUs (AMD EPYC).", "BoltzTraP2, band interpolation and Boltzmann transport (24 atoms, 10 bands, 203 irreducible k-points): 4 s on 4 vCPUs (Intel Xeon).", "Together these used 36 vCPU-minutes."]}}